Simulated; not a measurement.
{"formula": "(O2)Bi2F7", "space_group": "C2/m", "property": "relaxed structure and formation energy", "method": {"name": "r²SCAN+rVV10", "program": "dft", "known_error": "On layered crystals in our tests, it missed measured formation enthalpies by 0.08 eV per atom and volumes by 1.9% on average; but in 131 F-rich crystals, r²SCAN+rVV10, mostly without a U, made every volume smaller than the measured one, by 6% on average. Its competing phases and elements may have used any of our builds. Put on one zero, their energies agreed within 0.13 meV per atom in nine of ten, but about one magnetic run in fifty ended in another state."}, "notes": ["The values with spin–orbit coupling rest on a further run, with no atom moved and the spins started along c. All the others leave it out. In our tests on four compounds of Pb, formation energies lay 0.12 eV per atom below measured enthalpies on average without the coupling, and 0.03 below with it.", "The hull is built from a list of measured and predicted phases of these elements, in the same method. Most of those were relaxed by a learned potential and then loosely by DFT, which in a few left the potential's cell as it was.", "Without spin–orbit coupling, which lowers free atoms of Tl, Pb, Bi and Po, the cohesive energy is too high.", "The states at the Fermi level are averaged over about 0.1 eV.", "A label such as F1 counts that element's sites, in the structure's order.", "The formation energy is relative to rhombohedral Bi, O₂ molecules and F₂ molecules.", "Our list of phases has no other structure of this formula, so none was compared.", "r²SCAN+rVV10 can give a metal moments that are too large, or that the real one lacks, and can choose the wrong order."], "caution": "Some of these results are doubtful; see the notes after them.", "structure": {"cell": {"a": 8.288, "b": 7.405, "c": 9.539, "beta": 126.69}, "sites": [["Bi", "4i", 0.279, 0, 0.5059], ["O", "4g", 0, 0.08, 0], ["F", "2c", 0, 0, 0.5], ["F", "4i", 0.3835, 0, 0.3378], ["F", "8j", 0.1274, 0.2428, 0.3311]], "relaxed_in": "r²SCAN+rVV10", "before_relaxation": {"source": "a calculated one from the Alexandria database", "space_group": "C2/m", "cell": {"a": 8.388, "b": 7.494, "c": 8.333, "beta": 111.4}, "sites": [["Bi", "4i", 0.2778, 0, 0.5064], ["O", "4g", 0, 0.0808, 0], ["F", "2c", 0, 0, 0.5], ["F", "4i", 0.4361, 0, 0.337], ["F", "8j", 0.1826, 0.2441, 0.3306]]}}, "values": {"formation_energy_eV_per_atom": -1.865, "energy_above_hull_meV_per_atom": 144, "cohesive_energy_eV_per_atom": 3.41, "band_gap_eV": 0.0, "states_at_fermi_level_per_eV_per_atom": 0.47, "unenhanced_sommerfeld_coefficient_mJ_per_K2_per_mol_of_atoms": 1.1, "density_g_per_cm3": 4.12, "volume_Å3_per_atom": 21.34, "magnetic_order": "antiferromagnetic", "kind_of_order_is_decided_in_this_method": false, "net_moment_μB_per_formula_unit": 0.0, "formation_energy_with_spin_orbit_eV_per_atom": -1.759, "band_gap_with_spin_orbit_eV": 0.0, "states_at_fermi_level_with_spin_orbit_per_eV_per_atom": 0.46, "dimensions_of_bonding": 2, "is_polar": false, "nearest_neighbours_Å": {"O–O": 1.18, "Bi–F": 2.23}, "neighbours": {"Bi": "7 F at 2.23 to 2.28 Å", "O": "1 O at 1.18 Å", "F1": "2 Bi at 2.28 Å (180° apart)", "F2": "2 Bi at 2.23 and 2.25 Å (113° apart)", "F3": "2 Bi at 2.26 and 2.28 Å (110° apart)"}, "shortest_distances_of_other_pairs_Å": {"Bi–Bi": 3.73}, "lowest_mixture_of_other_formulas": [{"formula": "BiF3", "space_group": "Pnma", "share_of_atoms": 0.545, "formation_energy_eV_per_atom": -2.671, "structure_is_from": "the Materials Project"}, {"formula": "BiF5", "space_group": "I4/m", "share_of_atoms": 0.273, "formation_energy_eV_per_atom": -1.98, "structure_is_from": "the Materials Project"}, {"formula": "O2", "space_group": "C2/m", "share_of_atoms": 0.182, "formation_energy_eV_per_atom": -0.068, "structure_is_from": "the Materials Project"}], "energy_above_that_mixture_meV_per_atom": 144}, "notes_on_the_results": {"notes": ["DFT reaches this structure both by itself and after a learned potential has taken the relaxation's first steps. No distortion of lower symmetry was looked for, except any that an order of spins or orbitals brings, so the crystal may be unstable against one.", "The crystal's relaxation moved far from the starting structure.", "Through its 7 F, Bi shares edges with 3 Bi, and a corner with 1 Bi. That count leaves out O.", "The strongest bonds, judged by their lengths, form layers and separate O₂ groups, and the shortest contact between those is O–F at 2.92 Å.", "The magnetic order is undecided, since the lowest states are too close to rank with confidence.", "The crystal's O₂ or O₃ groups have unpaired electrons, which r²SCAN+rVV10 spreads into a band. The superoxides of K, Rb and Cs are really insulators (Kováčik et al., 2012, arXiv:1206.1423), and this crystal may well be one too."]}, "run_times": {"relaxation_and_ground_state": ["The learned potential PET-MAD, first guess at the structure, which DFT may not use (11 atoms): 15 s on 4 vCPUs (AMD EPYC).", "r²SCAN+rVV10 single point, 3 runs (11 atoms): from 10 s (128 k-points, light settings) to 19 s (45 k-points, spin-polarised) on 4 vCPUs (Intel Xeon), summing to 41 s.", "r²SCAN+rVV10 single point, 13 runs (spin-polarised, light settings): from 8 s (11 atoms, 128 k-points) to 32 s (22 atoms, 64 k-points) on 16 vCPUs, summing to 2.9 min.", "r²SCAN+rVV10 relaxation, 8 runs (spin-polarised): from 10 s (11 atoms, 75 k-points, 2 steps) to 91 s (22 atoms, 96 k-points, 12 steps) on 16 vCPUs, summing to 5.1 min.", "r²SCAN+rVV10 single point with band energies (22 atoms, 192 k-points, bands at 158 k-points, spin-polarised): 65 s on 16 vCPUs (AMD EPYC).", "r²SCAN+rVV10 single point with density of states (22 atoms, 48 k-points, 384-point k-mesh for the density of states, spin-polarised): 30 s on 16 vCPUs (AMD EPYC).", "r²SCAN+rVV10+SOC single point with density of states (22 atoms, 48 k-points, 384-point k-mesh for the density of states): 2.6 min on 16 vCPUs (AMD EPYC).", "Together these used 3.3 vCPU-hours."]}}